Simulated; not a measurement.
{"formula": "Sc2W3Ge4", "space_group": "P2_1/c", "property": "relaxed structure and formation energy", "method": {"name": "r²SCAN", "program": "our DFT code", "known_error": "On alloys and other crystals with few anions or none in our tests, it missed measured formation enthalpies by 0.05 eV per atom and volumes by 1.5% on average. Its competing phases and elements may have used any of our builds. Put on one zero, their energies agreed within 0.13 meV per atom in nine of ten, but about one magnetic run in fifty ended in another state."}, "notes": ["A learned potential took the relaxation's first steps, and DFT finished it. No distortion of lower symmetry was looked for, except any that an order of spins or orbitals brings, so the crystal may be unstable against one.", "The values with spin–orbit coupling rest on a further run, with no atom moved. All the others leave it out. In our tests on six compounds, our DFT code and VASP differed by 0.01 eV per atom on average in the coupling's effect on the formation energy.", "The hull is built from a list of measured and predicted phases of these elements, in the same method. Most of those were relaxed by a learned potential and then loosely by DFT, which in a few left the potential's cell as it was.", "In our tests the cohesive energies of 22 transition metals missed by 0.4 eV per atom on average, and a compound carries its elements' errors in proportion.", "The states at the Fermi level are averaged over about 0.1 eV.", "A label such as W1 counts that element's sites, in the structure's order.", "The formation energy is relative to hcp Sc (ferromagnetic in r²SCAN, unlike the real metal; the moments lower that metal by about 40 meV per Sc atom), bcc W and diamond Ge.", "Our list of phases has no other structure of this formula, so none was compared."], "values": {"formation_energy_eV_per_atom": -0.349, "energy_above_hull_meV_per_atom": 48, "cohesive_energy_eV_per_atom": 5.62, "band_gap_eV": 0.0, "states_at_fermi_level_per_eV_per_atom": 0.34, "unenhanced_sommerfeld_coefficient_mJ_per_K2_per_mol_of_atoms": 0.79, "density_g_per_cm3": 10.43, "volume_Å3_per_atom": 16.49, "magnetic_order": "none", "formation_energy_with_spin_orbit_eV_per_atom": -0.335, "band_gap_with_spin_orbit_eV": 0.0, "states_at_fermi_level_with_spin_orbit_per_eV_per_atom": 0.33, "dimensions_of_bonding": 3, "is_polar": false, "nearest_neighbours_Å": {"W–Ge": 2.54, "Sc–Ge": 2.73}, "neighbours": {"Sc": "7 Ge at 2.73 to 2.95 Å, 4 W at 3.19 to 3.27 Å and 3 Sc (1 at 3.41 and 2 at 3.52 Å)", "W1": "6 Ge (4 at 2.65 and 2 at 2.67 Å), 4 W (2 at 2.95 and 2 at 3.08 Å) and 4 Sc (2 at 3.19 and 2 at 3.27 Å)", "W2": "6 Ge at 2.54 to 2.64 Å, 2 W at 2.95 and 3.08 Å and 2 Sc at 3.20 and 3.21 Å", "Ge1": "5 W at 2.54 to 2.65 Å, 1 Ge at 2.58 Å and 3 Sc (1 at 2.76, 1 at 2.77 and 1 at 2.95 Å)", "Ge2": "4 W at 2.54 to 2.67 Å, 1 Ge at 2.73 Å and 4 Sc at 2.73 to 2.94 Å"}, "lowest_mixture_of_other_formulas": [{"formula": "ScGe", "space_group": "Cmcm", "share_of_atoms": 0.444, "formation_energy_eV_per_atom": -0.895, "structure_is_from": "the Materials Project"}, {"formula": "W", "share_of_atoms": 0.333}, {"formula": "Ge", "share_of_atoms": 0.222}], "energy_above_that_mixture_meV_per_atom": 48}, "structure": {"cell": {"a": 6.802, "b": 6.893, "c": 6.704, "beta": 109.22}, "sites": [["Sc", "4e", 0.3107, 0.173, 0.4458], ["W", "2a", 0, 0, 0], ["W", "4e", 0.2524, 0.6586, 0.2556], ["Ge", "4e", 0.0039, 0.1369, 0.6324], ["Ge", "4e", 0.4133, 0.5421, 0.6516]], "relaxed_in": "r²SCAN", "before_relaxation": {"source": "a calculated one from the Alexandria database", "space_group": "P2_1/c", "cell": {"a": 6.848, "b": 6.931, "c": 6.752, "beta": 109.3}, "sites": [["Sc", "4e", 0.3117, 0.1722, 0.447], ["W", "2a", 0, 0, 0], ["W", "4e", 0.2527, 0.6588, 0.2556], ["Ge", "4e", 0.0053, 0.1376, 0.6335], ["Ge", "4e", 0.4129, 0.5412, 0.6519]]}}, "notes_on_the_results": {"notes": ["No lower state came from starting with parallel or opposed spins."]}, "run_times": {"relaxation_and_ground_state": ["The learned potential PET-MAD, first guess at the structure, which DFT may not use (18 atoms): 10 s on 4 vCPUs (AMD EPYC).", "Our DFT code, r²SCAN single point (18 atoms, 36 k-points, spin-polarised): 52 s on 4 vCPUs (Intel Xeon).", "Our DFT code, r²SCAN single point, 12 runs: from 11 s (18 atoms, 120 k-points, light settings) to 55 s (18 atoms, 120 k-points, spin-polarised, light settings) on 16 vCPUs (Intel Xeon), summing to 5.8 min.", "Our DFT code, r²SCAN relaxation (18 atoms, 150 k-points, 8 steps): 45 s on 16 vCPUs (Intel Xeon).", "Our DFT code, r²SCAN single point with band energies (18 atoms, 150 k-points, bands at 240 k-points): 47 s on 16 vCPUs (Intel Xeon).", "Our DFT code, r²SCAN single point with density of states (18 atoms, 72 k-points, 576-point k-mesh for the density of states): 22 s on 16 vCPUs (Intel Xeon).", "Our DFT code, r²SCAN+SOC single point with density of states (18 atoms, 72 k-points, 576-point k-mesh for the density of states): 1.9 min on 16 vCPUs (Intel Xeon).", "Together these used 2.6 vCPU-hours."]}}